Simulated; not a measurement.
{"step": "NH2N* → NHN* + H*", "face": "Ni(111)", "about": "Part of a network of reactions for the thermal atomic layer deposition of Ni on itself. The slab was cut from the crystal at rev-vdW-DF2's lattice (a = 3.497 Å), and is 6.1 Å thick, with its lowest 50% of atoms held. It's a magnet in rev-vdW-DF2, with up to 0.7 μB on an atom, and the learned potentials that proposed its structures take no spin. In rev-vdW-DF2's tests of this slab with Cl, CO and an adatom, a finer k-mesh than the energies' moved an energy of adsorption by up to 0.01 eV (0.8%), a wider cell (where the site was the same) by 0.007 eV (0.4%), and more held layers by 0.01 eV (0.6%), where the percentages are of those energies' mean size. r²SCAN+rVV10 makes the clean slab a stronger magnet than rev-vdW-DF2 does (0.81 μB an atom against 0.65), and can stand apart on it: counted from CH₄ and H₂, it puts a C atom 0.48 eV higher, against at most 0.13 on the pure metals without spin.", "method": "Plane-wave PAW DFT in our DFT code. rev-vdW-DF2 made the structures and vibrations, from starts that learned potentials proposed, and r²SCAN+rVV10, optB88-vdW and RPBE are single points on those structures. optB88-vdW is close kin to rev-vdW-DF2, so their agreement shows little, and RPBE has no dispersion, so it binds large fragments too weakly. A star marks what is adsorbed. Each fragment is alone in its cell on a clean face, where a film that grows is crowded and rough. Energies are electronic, with no zero-point energy unless they say so. The slab is Ni64, with its lowest 32 atoms held, in a cell of 0.85 nm² by 22.5 Å, with a dipole correction. Its k-mesh is 2×2 shifted for structures and 3×3 shifted for energies, which are extrapolated from a Gaussian smearing of 0.2 eV. Each energy had a search for lower electronic states. rev-vdW-DF2's also tested for a magnet, and the other methods have spin only where it found one. Wavenumbers are with the slab held still, so by the reduced mass the stretch of a bond to one of its atoms is too low, by up to about half where that atom is much the lighter. Reactants and products are each at their lowest found, and apart, from runs that aren't among those timed here. Atoms count as bonded within 1.22 times the sum of their covalent radii plus 0.1 Å, and hollows of different stacking aren't told apart.", "search": "The learned potential PET-MAD began 18 scans and 40 guesses with the bonds half made, and refined the lowest, which it also tried at 24 other places. Another learned potential climbed from 32 copies of the lowest tops. DFT tried 2 of the lowest paths, and a lower one may exist. Moves between sites and conformers are taken to be faster than the step. One calculator jumped between all these structures, which is the likely cause of any warning on its trajectory's energy.", "known_errors": ["Against 15 barriers of small molecules on Ru, Rh, Ir and NiAl, derived from measurements (three are those of functionals that match molecular beams, one of them RPBE), the mean absolute error was 0.41 eV (46% of the mean size) in rev-vdW-DF2, 0.50 (55%) in r²SCAN+rVV10, 0.35 (39%) in optB88-vdW and 0.16 (18%) in RPBE. On average rev-vdW-DF2 put the 7 from the gas 0.56 eV (77%) too low, the 5 splittings on the surface 0.29 eV (31%) too low and the 3 recombinations 0.28 eV (22%) too high. In rev-vdW-DF2, 29 differences between them of over 0.2 eV (0.87 on average) were 58% off, and 86% had the right sign. So rev-vdW-DF2 missed our pass mark (0.2 eV and 25%, with differences under 50% off and 85% right in sign). RPBE met it. Trends between faces are barely tested. No measured case had a halogen, a precursor or a large ligand, or was on Mo or a silicide.", "A random 162 steps were searched again on PET-MAD alone, about three times as hard and from another seed. In rev-vdW-DF2 its top was over 0.1 eV lower (about 14% of a typical barrier) in 24, and that much higher in 11. Only 10 of the lower ones were converged saddles that lead to the products, and those were at most 0.5 eV lower.", "As a test of the program alone, VASP made r²SCAN+rVV10 single points on the same structures for 1099 steps of smaller fragments without spin. Its barriers differed from our DFT code's by a mean 0.004 eV (0.6% of their mean size), and by at most 0.03."], "outcome": "The top is a saddle that was converged on DFT's forces, with a negative curvature along its mode. DFT relaxations from its two sides gave the structures before and after it. Those could stop at 0.05 eV/Å, so either may be a shelf and no true minimum.", "top_above_the_reactants_eV": {"rev-vdW-DF2": 1.19, "r²SCAN+rVV10": 1.11, "optB88-vdW": 1.25, "RPBE": 1.33, "range": "0.22 eV, 18% of their mean size (0.14 eV without RPBE)"}, "reaction_energy_eV": {"rev-vdW-DF2": 0.18, "r²SCAN+rVV10": 0.25, "optB88-vdW": 0.19, "RPBE": 0.21, "range": "0.07 eV, 34% of their mean size (0.07 eV without RPBE)", "signs": "agree"}, "rates": {"about": "By transition-state theory, at kT/h over the highest in free energy of the top and the two sides, with no tunnelling, diffusion or count of equivalent paths. Where two fragments meet, a constant is per site, and is to be multiplied by both coverages. The adsorbate's atoms vibrate harmonically on a rigid slab, with imaginary modes and those under 50 cm⁻¹ raised to that, which understates the entropy of what is loosely bound.", "°C": [200, 300, 400], "forward": {"rev-vdW-DF2_zero_point_change_to_the_top_eV": -0.2, "rev-vdW-DF2_prefactor_over_the_top_at_300_°C_per_s": "2.8e+12", "log10_rate_constant_per_s": {"rev-vdW-DF2": [1.9, 3.7, 5.1], "r²SCAN+rVV10": [2.8, 4.5, 5.7], "optB88-vdW": [1.2, 3.2, 4.6], "RPBE": [0.4, 2.5, 4.1], "range": [2.4, 2.0, 1.6], "range_without_RPBE": [1.6, 1.3, 1.1]}}, "backward": {"rev-vdW-DF2_zero_point_change_to_the_top_eV": -0.03, "rev-vdW-DF2_prefactor_over_the_top_at_300_°C_per_s": "2.8e+12", "log10_rate_constant_per_s": {"rev-vdW-DF2": [2.0, 3.8, 5.1], "r²SCAN+rVV10": [3.6, 5.1, 6.3], "optB88-vdW": [1.5, 3.4, 4.8], "RPBE": [0.8, 2.9, 4.3], "range": [2.8, 2.2, 2.0], "range_without_RPBE": [2.1, 1.7, 1.5]}}}, "in_rev-vdW-DF2": {"apart": {"NH2N*": "N to 3 Ni", "H*": "H to 3 Ni", "NHN*": "N to 3 Ni"}, "along_the_path": {"before": {"eV_against_the_top_on_the_structures_mesh": -1.18, "parting_N2–H4_Å": 1.02, "bonded": "N to 3 Ni"}, "top": {"eV_against_the_top_on_the_structures_mesh": 0.0, "parting_N2–H4_Å": 1.43, "bonded": "N to 3 Ni; N to 1 Ni; H to 1 Ni"}, "after": {"eV_against_the_top_on_the_structures_mesh": -0.96, "parting_N2–H4_Å": 3.12, "bonded": "N to 3 Ni; H to 3 Ni"}}, "at_the_top": {"bonds_to_the_slab_Å": {"N1–Ni(s)": [1.83, 1.85, 2.01], "N2–Ni(s)": [2.09], "H4–Ni(s)": [1.7]}, "own_bonds_Å": {"N1–N2": 1.32, "N2–H3": 1.04}, "bader_charge_e": -0.57, "bader_charges_e": {"N1": -0.55, "N2": -0.49, "H3": 0.38, "H4": 0.09}, "work_function_eV": {"clean": 5.33, "with_it": 4.96}, "d_band_centre_of_the_bonded_atoms_when_clean_eV": -1.46, "moment_of_the_cell_μB": {"clean": 41.45, "with_it": 40.13}, "largest_move_of_a_slab_atom_Å": 0.13, "wavenumbers_cm-1": "1317i 165 205 296 377 436 576 728 1118 1256 1271 3216", "structure_Å": "N1 0.00 0.00 1.25; N2 -1.00 0.36 2.03; H3 -0.84 1.27 2.50; H4 -2.25 0.25 1.33; Ni(s) -0.03 -1.39 0.07; Ni(s) -1.34 0.86 0.02; Ni(s) 1.22 0.82 0.13"}}, "run_times": ["a search for a fragment's poses with the learned potential PET-MAD (68 atoms): 148 s on 16 vCPUs (AMD EPYC).", "a search for a step's saddles with the learned potential PET-MAD (68 atoms): 578 s on 16 vCPUs (Intel Xeon).", "rev-vdW-DF2 search for a saddle and its ends in our DFT code, with the learned potential PET-MAD choosing the steps (68 atoms): 830 s on 16 vCPUs (AMD EPYC).", "rev-vdW-DF2 relaxation of a slab in our DFT code (64 atoms): 78 s on 16 vCPUs (AMD EPYC).", "rev-vdW-DF2 single point on a slab in our DFT code, with a search for lower electronic states, 3 runs (64 to 68 atoms): 145 to 181 s each on 16 vCPUs (AMD EPYC, Intel Xeon).", "r²SCAN+rVV10 single point on a slab in our DFT code, with a search for lower electronic states, 2 runs (64 to 68 atoms): 550 to 710 s each on 16 vCPUs (Intel Xeon).", "optB88-vdW single point on a slab in our DFT code, with a search for lower electronic states, 2 runs (64 to 68 atoms): 158 to 164 s each on 16 vCPUs (AMD EPYC).", "RPBE single point on a slab in our DFT code, with a search for lower electronic states, 2 runs (64 to 68 atoms): 142 to 316 s each on 16 vCPUs (AMD EPYC, Intel Xeon).", "searches for saddles and their ends with a learned potential, and not DFT (68 atoms): 13 s on one shared H100.", "rev-vdW-DF2 force constants of an adsorbate by finite differences in our DFT code (68 atoms): 832 s on 16 vCPUs (Intel Xeon)."]}